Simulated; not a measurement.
{"formula": "Ba2YGeTe5", "space_group": "Cmc2_1", "property": "Bader charges", "method": {"name": "r²SCAN+rVV10, with Bader's analysis of the density", "program": "our DFT code", "known_error": "In our tests on over 100 crystals, our DFT code's and VASP's mean charges of an element differed by 0.01 e in the median, and by about 0.3 e at most, in perchlorates, where our DFT code's match a calculation with all the electrons."}, "notes": ["Sites are numbered by element in the order of the structure's list, and are given only where an element's atoms differ by 0.05 e or more.", "A Bader charge is not an oxidation state: in a salt it's usually smaller, and in an alloy it also counts how the atoms share the space.", "Our own script averages the atoms' charges, and gives any maximum of the density on a bond between two like atoms of a non-metal or metalloid to those atoms.", "Electrons between the atoms, as in an electride, count as an atom's unless the density has a maximum there.", "The values leave out spin–orbit coupling."], "structure": {"cell": {"a": 4.753, "b": 19.79, "c": 13.672}, "sites": [["Ba", "4a", 0, 0.1208, 0], ["Ba", "4a", 0, 0.1231, 0.3625], ["Y", "4a", 0, 0.2045, 0.6635], ["Ge", "4a", 0, 0.4419, 0.2522], ["Te", "4a", 0, 0.0429, 0.6612], ["Te", "4a", 0, 0.2991, 0.02], ["Te", "4a", 0, 0.3127, 0.3181], ["Te", "4a", 0, 0.3545, 0.6805], ["Te", "4a", 0, 0.5009, 0.4236]], "relaxed_in": "r²SCAN+rVV10", "starting_structure": "a calculated one from the Alexandria database"}, "values": {"mean_charges_e": {"Ba": 1.42, "Y": 1.87, "Ge": 0.38, "Te": -1.02}, "charges_of_unlike_sites_e": {"Te1": -0.62, "Te2": -1.29, "Te3": -1.02, "Te4": -1.31, "Te5": -0.86}, "mean_basin_volumes_Å3": {"Ba": 28.6, "Y": 17.0, "Ge": 20.9, "Te": 45.3}}, "ground_state": {"method": "r²SCAN+rVV10", "program": "our DFT code", "energy_above_hull_meV_per_atom": 28, "magnetic_order": "none"}, "run_times": {"this_property": ["Our DFT code, r²SCAN+rVV10 single point with Bader charges (18 atoms, 144 k-points): 24 s on 16 vCPUs (AMD EPYC)."]}}